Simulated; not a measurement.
{"formula": "Ca2Mg3Ir2", "space_group": "C2/m", "property": "relaxed structure and formation energy", "method": {"name": "r²SCAN", "program": "our DFT code", "known_error": "On alloys and other crystals with few anions or none in our tests, it missed measured formation enthalpies by 0.05 eV per atom and volumes by 1.5% on average. Its competing phases and elements may have used any of our builds. Put on one zero, their energies agreed within 0.13 meV per atom in nine of ten, but about one magnetic run in fifty ended in another state."}, "notes": ["A learned potential took the relaxation's first steps, and DFT finished it. No distortion of lower symmetry was looked for, except any that an order of spins or orbitals brings, so the crystal may be unstable against one.", "The values with spin–orbit coupling rest on a further run, with no atom moved. All the others leave it out. In our tests on six compounds, our DFT code and VASP differed by 0.01 eV per atom on average in the coupling's effect on the formation energy.", "The hull is built from a list of measured and predicted phases of these elements, in the same method. Most of those were relaxed by a learned potential and then loosely by DFT, which in a few left the potential's cell as it was.", "In our tests the cohesive energies of 22 transition metals missed by 0.4 eV per atom on average, and a compound carries its elements' errors in proportion.", "The states at the Fermi level are averaged over about 0.1 eV.", "A label such as Mg1 counts that element's sites, in the structure's order.", "The formation energy is relative to fcc Ca, hcp Mg and fcc Ir.", "Our list of phases has no other structure of this formula, so none was compared."], "values": {"formation_energy_eV_per_atom": -0.37, "energy_above_hull_meV_per_atom": 34, "cohesive_energy_eV_per_atom": 3.73, "band_gap_eV": 0.0, "states_at_fermi_level_per_eV_per_atom": 0.4, "unenhanced_sommerfeld_coefficient_mJ_per_K2_per_mol_of_atoms": 0.94, "density_g_per_cm3": 5.92, "volume_Å3_per_atom": 21.54, "magnetic_order": "none", "formation_energy_with_spin_orbit_eV_per_atom": -0.348, "band_gap_with_spin_orbit_eV": 0.0, "states_at_fermi_level_with_spin_orbit_per_eV_per_atom": 0.41, "dimensions_of_bonding": 3, "is_polar": false, "nearest_neighbours_Å": {"Mg–Ir": 2.67, "Ca–Ir": 2.98}, "neighbours": {"Ca": "4 Ir (1 at 2.98, 2 at 3.06 and 1 at 3.07 Å), 8 Mg at 3.25 to 3.52 Å and 2 Ca at 3.64 Å", "Mg1": "4 Ir at 2.67 Å, 2 Mg at 2.97 Å and 6 Ca (4 at 3.32 and 2 at 3.36 Å) [distorted icosahedron]", "Mg2": "3 Ir at 2.73 Å, 4 Mg (2 at 2.90, 1 at 2.97 and 1 at 3.55 Å) and 5 Ca (1 at 3.25, 2 at 3.44 and 2 at 3.52 Å)", "Ir": "5 Mg (2 at 2.67 and 3 at 2.73 Å) and 4 Ca (1 at 2.98, 2 at 3.06 and 1 at 3.07 Å)"}, "shortest_distances_of_other_pairs_Å": {"Ir–Ir": 3.24}, "lowest_mixture_of_other_formulas": [{"formula": "CaMg2Ir", "space_group": "Pnma", "share_of_atoms": 0.8, "formation_energy_eV_per_atom": -0.392, "structure_is_by_analogy": true}, {"formula": "Ca3MgIr3", "space_group": "Cmcm", "share_of_atoms": 0.2, "formation_energy_eV_per_atom": -0.45, "structure_is_by_analogy": true}], "energy_above_that_mixture_meV_per_atom": 34}, "structure": {"cell": {"a": 10.354, "b": 4.257, "c": 7.482, "beta": 113.86}, "sites": [["Ca", "4i", 0.3543, 0, 0.2056], ["Mg", "2a", 0, 0, 0], ["Mg", "4i", 0.1461, 0, 0.4336], ["Ir", "4i", 0.3593, 0, 0.7981]], "relaxed_in": "r²SCAN", "before_relaxation": {"source": "a calculated one from the Alexandria database", "space_group": "C2/m", "cell": {"a": 10.388, "b": 4.285, "c": 7.509, "beta": 113.47}, "sites": [["Ca", "4i", 0.3539, 0, 0.2047], ["Mg", "2a", 0, 0, 0], ["Mg", "4i", 0.144, 0, 0.4345], ["Ir", "4i", 0.3575, 0, 0.7962]]}}, "notes_on_the_results": {"notes": ["The relaxed crystal is itself among the listed phases, one from Alexandria.", "No lower state came from starting with parallel or opposed spins."]}, "run_times": {"relaxation_and_ground_state": ["The learned potential PET-MAD, first guess at the structure, which DFT may not use (7 atoms): 13 s on 4 vCPUs (AMD EPYC).", "Our DFT code, r²SCAN single point, 9 runs (7 atoms): from 5 s (192 k-points, light settings) to 27 s (576 k-points) on 4 vCPUs (AMD EPYC), summing to 2.4 min.", "Our DFT code, r²SCAN single point, 4 runs (14 atoms, spin-polarised, light settings): from 11 s to 16 s (both of those: 120 k-points) on 16 vCPUs (AMD EPYC), summing to 50 s.", "Our DFT code, r²SCAN relaxation (7 atoms, 288 k-points, 6 steps): 12 s on 16 vCPUs (AMD EPYC).", "Our DFT code, r²SCAN single point with band energies (7 atoms, 288 k-points, bands at 424 k-points): 11 s on 16 vCPUs (AMD EPYC).", "Our DFT code, r²SCAN single point with density of states (7 atoms, 135 k-points, 1,080-point k-mesh for the density of states): 10 s on 16 vCPUs (AMD EPYC).", "Our DFT code, r²SCAN+SOC single point with density of states (7 atoms, 135 k-points, 1,080-point k-mesh for the density of states): 25 s on 16 vCPUs (AMD EPYC).", "Together these used 39 vCPU-minutes."]}}